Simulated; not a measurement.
{"formula": "SrSbAs", "space_group": "Cm", "property": "band gap", "method": {"name": "HSE06, without phonons or spin–orbit coupling, but for the values that name the coupling", "program": "dft", "known_error": "In our tests HSE06 closed several narrow gaps, of up to 0.3 eV, and an optical one of 0.75 eV. A zero can also be false where the real crystal has a lower symmetry."}, "caution": "The crystal's structure or ground state is in some doubt; see the notes after the results.", "values": {"band_gap_eV": 0.0, "band_gap_with_spin_orbit_eV": 0.0}, "structure": {"cell": {"a": 17.989, "b": 4.002, "c": 4.791, "beta": 88.65}, "sites": [["Sr", "2a", 0, 0, 0], ["Sr", "2a", 0.2787, 0, 0.9664], ["Sb", "2a", 0.1376, 0, 0.4978], ["Sb", "2a", 0.4317, 0, 0.4994], ["As", "2a", 0.6381, 0, 0.8805], ["As", "2a", 0.8304, 0, 0.4571]], "relaxed_in": "r²SCAN+rVV10", "starting_structure": "a calculated one from the Alexandria database"}, "ground_state": {"method": "r²SCAN+rVV10", "program": "dft", "energy_above_hull_meV_per_atom": 34, "band_gap_eV": 0.0, "band_gap_with_spin_orbit_eV": 0.0, "magnetic_order": "none"}, "notes_on_the_results": {"notes": ["The bands touch, cross or nearly do, so any gap is under 0.05 eV.", "The band edges aren't followed once the gap has closed, so how far the bands overlap or have crossed is unknown.", "When HSE06 is made self-consistent with spin–orbit coupling, any gap is still under 0.05 eV.", "The remaining notes are on the crystal's structure and ground state.", "The crystal lies 34 meV per atom above another structure of this formula, one from Alexandria in space group P2_1/m.", "The ground state's bands, in r²SCAN+rVV10, touch or overlap only slightly, and that functional can close a real gap."]}, "run_times": {"this_property": ["HSE06 single point with band energies (6 atoms, 100 k-points, bands at 10 k-points): 57 s on 16 vCPUs (Intel Xeon).", "HSE06+SOC single point with band energies (6 atoms, 100 k-points, bands at 2 k-points): 4.8 min on 16 vCPUs (Intel Xeon).", "Together these used 92 vCPU-minutes."]}}